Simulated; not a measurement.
{"formula": "Sc4Pd5Pt4", "space_group": "I4/m", "property": "orbital make-up of the electronic states", "method": {"name": "r²SCAN, with Löwdin's projections of the states", "program": "our DFT code", "known_error": "In our tests on 61 crystals, our DFT code and VASP agreed within 0.05 eV on a centre and 1 point on a share nine times in ten, but another choice of orbitals often changes a share by 10 to 60% of itself, and typically moves a centre by 0.1 eV, or by 0.3 for an early metal's d and 0.7 for a metal's p."}, "notes": ["Our DFT code projects the states on free atoms' orbitals, made orthogonal by Löwdin's method, and our own script averages over energy, so counts and shares are approximate.", "A shell's centre is the mean energy of the middle 80% of its filled states, over all its element's atoms, and its marks are the means around their 10% and 90% points. Its count includes its share of the bonds, so a formally empty shell has one too.", "Energies are from the Fermi level, and states are counted down to −12 eV, or −17 for Sc 3d. A shell may have gaps between its marks, so its centre is a mean and needn't be a level. Weight in a distant band can pull a mark far out, and the centre too.", "Densities of states are of both spins, and are converged to about 5%, except beside narrow peaks and in dips. Those at the Fermi level are averaged over about 0.1 eV, so beside a steep edge they take in its tail.", "The rest of the states lies in shells that aren't named, such as most elements' outer s, or in no orbital, as between the atoms. Most metals' empty p shells aren't projected on, so their neighbours' counts and shares take in part of that weight.", "The d shell of Sc is wide enough to take in part of the neighbours' states, so its weight in the filled states and at the Fermi level can be too high.", "These states are calculated without spin–orbit coupling, which would split Pt 5d."], "structure": {"cell": {"a": 10.234, "c": 4.037}, "sites": [["Sc", "8h", 0.1314, 0.2296, 0], ["Pd", "2a", 0, 0, 0], ["Pd", "8h", 0.3109, 0.4495, 0], ["Pt", "8h", 0.0886, 0.6174, 0]], "relaxed_in": "r²SCAN", "starting_structure": "a calculated one from the Alexandria database"}, "values": {"filled_shells": {"Sc 3d": {"electrons_per_atom": 1.7, "centre_eV": -2.92, "lower_mark_eV": -5.1, "upper_mark_eV": -0.6}, "Pd 4d": {"electrons_per_atom": 9.3, "centre_eV": -3.31, "lower_mark_eV": -4.9, "upper_mark_eV": -1.5}, "Pt 5d": {"electrons_per_atom": 9.0, "centre_eV": -3.16, "lower_mark_eV": -5.0, "upper_mark_eV": -1.3}}, "states_at_the_fermi_level_per_eV_per_atom": 0.41, "mean_states_per_eV_per_atom_in_ranges_from_the_fermi_level": {"−1.5 to 0 eV": 0.63, "−0.3 to 0 eV": 0.4, "0 to 0.3 eV": 0.42, "0 to 1.5 eV": 0.47}, "shares_at_the_fermi_level_percent": {"Sc 3d": 32, "Pt 5d": 19, "Pd 4d": 14, "the rest": 35}, "states_at_the_fermi_level_per_eV_per_atom_of_its_element": {"Sc 3d": 0.43, "Pd 4d": 0.15, "Pt 5d": 0.25}}, "ground_state": {"method": "r²SCAN", "program": "our DFT code", "energy_above_hull_meV_per_atom": 82, "magnetic_order": "none"}, "notes_on_the_results": {"notes": ["Within 1.5 eV of the Fermi level the density of states, per eV and atom and averaged over about 0.1 eV, is highest (1.13) at −1.40 eV. Within 1.5 eV of the Fermi level it is lowest (0.29) at −0.40 eV."]}, "run_times": {"this_property": ["Our DFT code, r²SCAN single point with density of states (13 atoms, 10×10×10 k-mesh, 18×18×18 k-mesh for the density of states): 2.2 min on 16 vCPUs (Intel Xeon)."]}}